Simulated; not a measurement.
{"formula": "GaV2O5", "space_group": "C2/c", "property": "refractive index and optical absorption", "method": {"name": "r²SCAN+U by independent particles, moved to HSE06's gap, without excitons, local fields, phonons or spin–orbit coupling", "program": "dft", "known_error": "We have no test on magnets, and in our tests on 54 other crystals with direct gaps over 1.2 eV, it missed the refractive index measured below the gap by 3% on average."}, "notes": ["HSE06 can hold up moments and open a false gap in a compound that is really a metal, as many with one d electron or a mixed valence are.", "The onsets share the error of HSE06's gap. In our tests on seven magnetic oxides of Ti or V, HSE06's gap was 0.9 to 2.2 eV wider than the measured one.", "Coordinates of k are in the reciprocal axes of the conventional cell.", "The remaining notes are on the crystal's structure and ground state.", "In our tests on oxides, the gap in r²SCAN with a U missed measured ones by 0.5 eV on average, and was about as often too wide as too narrow.", "r²SCAN+U can choose the wrong magnetic order, or give one to a crystal that really has none."], "caution": "Some of these results are doubtful; see the notes after them.", "values": {"refractive_index_at_long_wavelengths": 2.27, "electronic_permittivity": 5.16, "refractive_index_at_589_nm": 3.13, "refractive_index_at_589_nm_by_polarisation": {"nearly perpendicular to the ab plane": 2.17, "along b": 3.44, "at 5° from a": 3.6}, "birefringence_at_long_wavelengths": 0.411, "birefringence_at_589_nm": 1.424, "abbe_number": null, "onset_of_direct_absorption_at_1_per_μm_eV": 2.09, "onset_above_band_gap_eV": 0.1, "onset_of_direct_absorption_at_10_per_μm_eV": 2.17, "direct_absorption_at_589_nm_per_μm": 3.6, "efficiency_of_an_ideal_solar_cell_0.5_μm_thick_by_direct_absorption_percent": 19.5}, "structure": {"cell": {"a": 7.597, "b": 7.853, "c": 7.428, "beta": 121.1}, "sites": [["Ga", "4e", 0, 0.3705, 0.25], ["V", "4a", 0, 0, 0], ["V", "4c", 0.25, 0.25, 0], ["O", "4e", 0, 0.8911, 0.25], ["O", "8f", 0.0363, 0.2452, 0.0691], ["O", "8f", 0.2189, 0.488, 0.8883]], "relaxed_in": "r²SCAN+U (U = 1 eV on V)", "starting_structure": "a calculated one from the Alexandria database"}, "ground_state": {"method": "r²SCAN+U", "program": "dft", "energy_above_hull_meV_per_atom": 112, "magnetic_order": "antiferromagnetic"}, "notes_on_the_results": {"notes": ["Every transition is moved up by 1.25 eV, which makes the least direct gap 2.09 eV, as in HSE06. The band gap in HSE06 is 1.99 eV, and without phonons nothing is absorbed between the two.", "The transition across r²SCAN+U's least direct gap, at the zone-boundary point k = (0.5, 0.5, 0), is weak: its Kane energy 2|p|²/m is 0.15 eV, as a mean over polarisations. No transition at that point up to 3.0 eV higher has a mean Kane energy of 1 eV. But absorption is strong just above that gap, so the transition across the least direct gap doesn't describe the edge.", "Some polarisation reaches 1 per μm at 2.09 eV, and at 2.23 eV all of them do, a spread of 0.15 eV. The first polarisation lies at 13° from a and the last nearly perpendicular to the ab plane, 81° apart.", "Up to 9 eV, the mean ε₂, smoothed, has peaks of 5.3 at 2.3 eV, 3.1 at 2.9 eV, 1.3 at 3.6 eV and 6.4 at 8.0 eV.", "Light of 589 nm lies above the direct gap, so the index there is the real part of a complex one, which we haven't tested and which can change fast with the wavelength. The mean index doesn't rise from 656 nm to 486, where it is 2.61 and 2.02, so it has no Abbe number.", "Sunlight (AM1.5G) offers 14.9 mA/cm² above the band gap of 1.99 eV, of which a film 500 nm thick on a mirror, with no reflection at its front, absorbs 12.6 by direct transitions. With only the radiative loss of a perfect absorber with that gap, a film's efficiency would be 19.5%. That is as uncertain as the absorption near the edge.", "The shift exceeds the gap that it corrects, so the strength of the absorption near the edge is uncertain. Where that absorption is strong, the index is uncertain too, even at long wavelengths. In a magnet one shift for all transitions is crude, and those within an ion's own shell, which colour many such crystals, are missing.", "The remaining notes are on the crystal's structure and ground state.", "Another structure of this formula, one from the Materials Project in space group P-1, lies 111 meV per atom below the crystal."]}, "run_times": {"this_property": ["HSE06 single point with band energies (16 atoms, 45 k-points, bands at 5 k-points, spin-polarised): 82 s on 16 vCPUs (AMD EPYC).", "r²SCAN+U single point with independent-particle optics, 2 runs (16 atoms, 200 k-points, spin-polarised): 72 s (1 k-point for the optics, 41 empty bands) and 16 min (64 empty bands) on 16 vCPUs (AMD EPYC).", "Together these used 4.9 vCPU-hours."]}}